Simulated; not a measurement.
{"material": "amorphous SiO₂/largely crystalline HfO₂ with an oxide layer of 50% Ba and 50% Y, at 3.6×10¹⁴ cations/cm²", "family": "thinner and thicker dipole layers between amorphous silica and largely crystalline hafnia", "design": {"dopant": "Y", "codopant": "Ba", "share": 50, "cations": 4}, "added_cations_1e14_per_cm2": {"Ba": 1.81, "Y": 1.81}, "method": "Learned potentials made this structure. NEP89 quenched the two films, and PET-MAD relaxed them, and then, with every mass set to 25 u, melted the middle of the stack at 5000 K, held it at 3200 K for 4.5 ps, cooled it to 1400 K in 9 ps and then to 100 K, and relaxed it. r²SCAN at 500 eV (PAW, Γ point, dipole correction) then relaxed it for up to 12 steps, towards 0.12 eV/Å. Atoms tagged 0 stayed where the potentials put them, and those tagged 2 moved as one body. The undoped stacks' and crystalline oxides' values were calculated beforehand in the DFT code, with the same PAW files. A threshold shift is the vacuum step of a blank, which is the same stack with a layer of HfO₂, less this stack's. The blank's layer has as many cations as this one. What HSE06 adds to the blank is taken from a blank with eight. No cell was tested for whether bonds still join the silica to the hafnia.", "check_against_measurements": "At this dose the method failed its check. With La, Al and Y, mean shifts from the blank were 0.165 V off, where predicting no shift gives 0.166, though the three came out in the measured order. From the stack with no layer, which wasn't the check's zero, they were 0.05 V off. The measured values were interpolated or scaled from other doses, and the other elements and quantities are unchecked at this one. No measured shift was compared for Ba. Measured with Y alone, in other stacks: −0.14 V for 0.1 nm of its oxide, and −0.22 V for 0.7 nm (Zheng et al., IEEE Transactions on Electron Devices, 2022).", "limits": "There is no silicon channel, gate metal or fixed charge, and the layer was put at the interface by hand. The potentials have no explicit long-range electrostatics. PET-MAD's energies favour large dipoles more than r²SCAN's do, so it probably exaggerates differences between layers. The slab's free faces can set its gap. The melt's height is fixed by an assumed volume for each oxide, which the added thickness mostly repeats.", "note": "This is one small glass. Its step scatters from glass to glass by 0.6 to 1.2 V, depending on the layer, so only the mean of many is a prediction. A state's shares are as the DFT code divides it among the atoms, and another division would give other shares.", "zero_of_the_shifts": "The blank only adds HfO₂ to HfO₂, which should shift nothing, yet its vacuum step lies 0.21 ± 0.05 V from that of the stack with no layer, for an unknown cause. So the zero of these shifts is unsure by about that much, and those from the blank were mostly more negative than the measured ones.", "threshold_shift_of_all_cells_V": {"mean": -0.535, "standard_error": 0.074, "cells": 128, "mean_from_the_stack_with_no_layer": -0.322}, "r2SCAN": {"vacuum_step_hafnia_less_silica_eV": -1.931, "slab_gap_eV": 3.93, "highest_filled_state_shares": {"O": 0.95, "Si": 0.01, "Hf": 0.03, "Y": 0.0, "Ba": 0.01}, "lowest_empty_state_shares": {"O": 0.45, "Si": 0.0, "Hf": 0.55, "Y": 0.0, "Ba": 0.0}, "threshold_shift_V": 0.528, "largest_force_left_eV_per_angstrom": 0.089, "dopants": {"Ba": {"effective_coordination_number": 6.8, "oxygen_bond_angstrom": 2.828, "share_of_its_oxygens_on_Si": 0.33, "share_of_its_oxygens_on_Hf": 0.83}, "Y": {"effective_coordination_number": 4.56, "oxygen_bond_angstrom": 2.195, "share_of_its_oxygens_on_Si": 0.6, "share_of_its_oxygens_on_Hf": 0.6}}, "Si_O_Si_bridges": 43, "oxygens_on_one_Si": 10, "O_O_bonds": 0}, "structure_from_the_learned_potentials": {"cell_angstrom": [10.5, 10.5, 28.0], "elements": "O O O Si O Si Si Si Si O O O Si O O Si O O Si O Si O O Si O Si O Si O Si O O O O O Si O O Si O Si O O O O O O Si O O O O O O O Si O Si Si Si Si O Si O O O O O Si O O O O Hf O Hf Hf O O O O O O O O O Hf Hf O O O Hf O Hf O O O O Hf O Hf O O O Hf O Hf Hf O O O O Hf Hf Hf O Hf Hf O Hf O O O Hf Hf Hf O O O Hf O Hf O O O O O O O O Hf O O O O O O O Y Ba Ba Y O", "tags": "101001111001011111000011000010001111110101010010000100011110101101010100221221221222211121211122222122112111212212211112111122121221112121111222111111111", "positions_angstrom": [[2.554, 5.343, 10.521], [8.64, 5.703, 7.615], [2.1, 9.772, 9.165], [5.654, 4.928, 6.805], [6.681, 10.021, 8.914], [6.061, 0.957, 9.213], [9.978, 5.372, 13.179], [1.942, 6.453, 11.604], [1.553, 4.773, 9.358], [6.353, 4.644, 8.251], [8.553, 8.902, 7.496], [1.409, 2.165, 12.418], [1.719, 0.686, 8.596], [8.202, 0.228, 12.306], [6.533, 6.313, 11.434], [9.103, 9.394, 12.788], [4.838, 0.596, 10.214], [9.932, 6.38, 14.472], [2.967, 1.622, 6.027], [2.766, 3.223, 5.716], [8.082, 9.222, 8.994], [2.188, 3.916, 8.084], [7.774, 7.842, 9.752], [0.668, 2.416, 10.983], [8.873, 7.211, 5.468], [7.969, 4.474, 8.462], [9.904, 9.843, 5.456], [2.728, 4.519, 6.669], [7.22, 1.664, 10.143], [0.227, 0.651, 5.997], [0.451, 7.987, 6.837], [4.494, 1.259, 5.533], [6.168, 3.942, 12.419], [9.038, 10.216, 9.861], [7.96, 4.467, 10.114], [2.738, 8.35, 9.442], [1.464, 1.548, 9.899], [6.096, 8.983, 11.561], [8.563, 2.838, 6.074], [2.749, 6.732, 12.951], [8.208, 5.837, 6.044], [3.587, 3.896, 13.76], [2.876, 1.287, 7.621], [5.386, 5.504, 14.526], [8.455, 3.114, 7.688], [5.592, 3.574, 5.94], [8.512, 5.038, 12.591], [9.53, 8.482, 6.283], [0.432, 0.506, 7.612], [6.58, 5.996, 5.997], [1.726, 0.815, 5.334], [1.841, 7.765, 10.653], [4.114, 5.325, 6.931], [0.811, 6.047, 8.623], [7.326, 1.817, 5.658], [7.141, 7.787, 11.246], [5.688, 2.791, 14.844], [5.266, 4.035, 13.838], [4.698, 9.638, 11.005], [1.43, 6.865, 7.371], [8.498, 0.919, 10.84], [1.761, 5.754, 6.22], [7.272, 4.87, 11.584], [0.548, 3.851, 10.223], [8.563, 4.352, 5.388], [3.666, 9.824, 12.183], [5.712, 1.647, 7.772], [4.266, 8.513, 9.902], [5.797, 2.002, 6.201], [8.378, 8.035, 12.263], [2.737, 7.598, 8.002], [9.898, 2.016, 5.693], [8.323, 3.128, 20.852], [9.797, 10.127, 22.237], [2.81, 8.412, 19.005], [9.799, 3.127, 22.237], [1.96, 8.377, 21.134], [6.36, 6.446, 17.757], [0.593, 4.875, 22.604], [3.073, 6.627, 20.849], [0.118, 9.639, 12.43], [5.794, 6.629, 20.655], [8.652, 1.378, 22.665], [3.401, 4.877, 22.663], [8.321, 6.63, 20.853], [1.633, 4.59, 15.66], [4.58, 1.335, 15.819], [1.753, 2.941, 14.313], [0.592, 8.378, 22.607], [7.552, 4.655, 19.111], [5.793, 10.127, 20.656], [4.216, 10.16, 18.876], [3.767, 7.143, 16.679], [2.209, 8.407, 17.03], [0.546, 3.126, 20.649], [5.841, 1.377, 22.612], [3.075, 3.127, 20.848], [8.652, 8.379, 22.666], [4.547, 3.126, 22.239], [2.514, 1.378, 19.115], [7.21, 1.378, 21.141], [3.4, 1.378, 22.662], [2.984, 2.603, 16.935], [5.349, 8.721, 18.42], [7.212, 4.878, 21.139], [9.927, 5.151, 18.28], [3.847, 2.911, 18.697], [9.163, 10.302, 18.685], [0.544, 10.126, 20.65], [8.981, 3.572, 16.565], [0.544, 6.628, 20.65], [8.653, 4.88, 22.664], [4.635, 6.772, 18.554], [7.208, 8.379, 21.142], [1.962, 4.876, 21.134], [10.355, 1.646, 18.282], [10.298, 5.236, 16.168], [1.437, 1.107, 17.18], [8.276, 8.42, 19.132], [4.544, 10.127, 22.24], [3.072, 1.258, 14.535], [0.543, 9.67, 17.615], [8.771, 7.006, 16.608], [8.258, 6.492, 18.465], [1.961, 1.378, 21.133], [9.797, 6.628, 22.236], [10.465, 3.974, 13.867], [5.841, 4.876, 22.609], [8.653, 9.896, 16.851], [4.544, 6.626, 22.239], [5.796, 3.126, 20.655], [9.957, 8.566, 15.934], [5.881, 0.016, 15.466], [3.82, 4.898, 18.806], [3.399, 8.377, 22.661], [5.067, 1.427, 18.111], [0.592, 1.378, 22.604], [7.933, 1.398, 19.024], [1.394, 9.056, 15.2], [0.823, 7.021, 16.747], [9.015, 3.27, 18.509], [3.072, 10.128, 20.849], [8.321, 10.128, 20.853], [5.84, 8.377, 22.614], [9.617, 2.01, 11.13], [3.213, 10.299, 17.041], [8.89, 9.312, 14.401], [0.644, 1.659, 15.458], [3.237, 5.889, 14.819], [6.439, 8.046, 15.575], [8.178, 1.505, 14.977], [1.971, 10.218, 13.307], [0.436, 5.962, 12.019]]}, "structure_after_r2SCAN": {"cell_angstrom": [10.5, 10.5, 28.0], "elements": "O O O Si O Si Si Si Si O O O Si O O Si O O Si O Si O O Si O Si O Si O Si O O O O O Si O O Si O Si O O O O O O Si O O O O O O O Si O Si Si Si Si O Si O O O O O Si O O O O Hf O Hf Hf O O O O O O O O O Hf Hf O O O Hf O Hf O O O O Hf O Hf O O O Hf O Hf Hf O O O O Hf Hf Hf O Hf Hf O Hf O O O Hf Hf Hf O O O Hf O Hf O O O O O O O O Hf O O O O O O O Y Ba Ba Y O", "tags": "101001111001011111000011000010001111110101010010000100011110101101010100221221221222211121211122222122112111212212211112111122121221112121111222111111111", "positions_angstrom": [[2.653, 5.341, 10.438], [8.64, 5.703, 7.615], [2.172, 9.803, 9.168], [5.654, 4.928, 6.805], [6.681, 10.021, 8.914], [6.086, 0.975, 9.202], [10.165, 5.516, 13.046], [2.084, 6.474, 11.509], [1.582, 4.794, 9.333], [6.353, 4.644, 8.251], [8.553, 8.902, 7.496], [1.507, 2.301, 12.354], [1.719, 0.686, 8.596], [8.269, 0.266, 12.224], [6.676, 6.347, 11.479], [9.279, 9.502, 12.648], [4.903, 0.62, 10.254], [10.147, 6.606, 14.255], [2.967, 1.622, 6.027], [2.766, 3.223, 5.716], [8.082, 9.222, 8.994], [2.188, 3.916, 8.084], [7.851, 7.837, 9.75], [0.698, 2.474, 10.947], [8.873, 7.211, 5.468], [7.969, 4.474, 8.462], [9.904, 9.843, 5.456], [2.728, 4.519, 6.669], [7.267, 1.711, 10.078], [0.227, 0.651, 5.997], [0.451, 7.987, 6.837], [4.494, 1.259, 5.533], [6.38, 3.946, 12.324], [9.057, 10.252, 9.804], [8.063, 4.498, 10.086], [2.84, 8.388, 9.396], [1.464, 1.551, 9.898], [6.203, 8.991, 11.547], [8.563, 2.838, 6.074], [2.89, 6.685, 12.858], [8.208, 5.837, 6.044], [3.901, 4.051, 13.658], [2.876, 1.287, 7.621], [5.712, 5.652, 14.382], [8.455, 3.114, 7.688], [5.592, 3.574, 5.94], [8.694, 5.077, 12.55], [9.53, 8.482, 6.283], [0.432, 0.506, 7.612], [6.58, 5.996, 5.997], [1.726, 0.815, 5.334], [1.993, 7.809, 10.624], [4.114, 5.325, 6.931], [0.811, 6.047, 8.623], [7.326, 1.817, 5.658], [7.264, 7.816, 11.252], [6.038, 2.974, 14.767], [5.556, 4.166, 13.749], [4.803, 9.627, 10.973], [1.43, 6.865, 7.371], [8.542, 0.972, 10.767], [1.761, 5.754, 6.22], [7.447, 4.916, 11.547], [0.568, 3.896, 10.201], [8.563, 4.352, 5.388], [3.792, 9.725, 12.178], [5.712, 1.647, 7.772], [4.381, 8.555, 9.816], [5.797, 2.002, 6.201], [8.514, 8.115, 12.245], [2.737, 7.598, 8.002], [9.898, 2.016, 5.693], [9.008, 3.436, 20.603], [10.481, 10.435, 21.988], [3.32, 8.705, 18.768], [10.483, 3.435, 21.988], [2.644, 8.685, 20.885], [6.82, 6.686, 17.5], [1.277, 5.183, 22.355], [3.757, 6.935, 20.6], [0.264, 9.798, 12.216], [6.478, 6.937, 20.406], [9.336, 1.686, 22.416], [4.085, 5.185, 22.414], [9.006, 6.938, 20.604], [1.997, 4.771, 15.52], [4.945, 1.43, 15.54], [2.087, 3.142, 14.181], [1.276, 8.686, 22.358], [8.069, 4.935, 18.873], [6.477, 10.435, 20.407], [4.761, 10.45, 18.612], [4.23, 7.425, 16.47], [2.642, 8.661, 16.82], [1.231, 3.434, 20.4], [6.525, 1.685, 22.363], [3.759, 3.435, 20.6], [9.337, 8.687, 22.417], [5.231, 3.434, 21.99], [3.075, 1.655, 18.858], [7.894, 1.686, 20.892], [4.084, 1.686, 22.413], [3.377, 2.832, 16.638], [5.854, 8.982, 18.213], [7.896, 5.186, 20.89], [10.4, 5.441, 18.012], [4.315, 3.197, 18.338], [9.675, 10.61, 18.454], [1.228, 10.434, 20.401], [9.376, 3.82, 16.343], [1.229, 6.936, 20.401], [9.338, 5.188, 22.415], [5.12, 7.059, 18.318], [7.892, 8.686, 20.893], [2.646, 5.183, 20.885], [10.873, 1.936, 18.105], [10.666, 5.478, 15.907], [1.89, 1.33, 16.974], [8.746, 8.725, 18.874], [5.228, 10.435, 21.991], [3.399, 1.448, 14.281], [1.008, 9.902, 17.474], [9.234, 7.311, 16.418], [8.706, 6.786, 18.227], [2.645, 1.686, 20.884], [10.482, 6.936, 21.988], [10.755, 4.209, 13.823], [6.526, 5.184, 22.36], [9.145, 10.268, 16.63], [5.229, 6.934, 21.99], [6.48, 3.434, 20.406], [10.37, 8.863, 15.74], [6.238, 0.128, 15.144], [4.238, 5.186, 18.548], [4.084, 8.685, 22.412], [5.545, 1.704, 17.772], [1.276, 1.686, 22.356], [8.437, 1.708, 18.786], [1.758, 9.401, 15.024], [1.311, 7.268, 16.384], [9.505, 3.557, 18.269], [3.756, 10.435, 20.6], [9.005, 10.436, 20.604], [6.524, 8.685, 22.365], [9.65, 2.064, 11.125], [3.677, 10.532, 16.802], [9.193, 9.488, 14.266], [1.0, 1.838, 15.301], [3.567, 6.078, 14.728], [6.852, 8.132, 15.179], [8.537, 1.734, 14.759], [2.115, 10.492, 13.098], [0.542, 6.058, 11.824]]}, "run_times": ["melt and quench of 2 cells with the learned potential PET-MAD, 64 runs (153 atoms): 1,870 to 5,090 s each on 4 vCPUs (AMD EPYC, Intel Xeon).", "r²SCAN relaxation, 128 runs (153 atoms): 103 to 1,250 s each on 16 vCPUs (AMD EPYC, Intel Xeon).", "HSE06 single point, 4 runs (153 atoms): 381 to 768 s each on 16 vCPUs (AMD EPYC, Intel Xeon)."]}